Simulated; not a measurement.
{"formula": "LaCuZr2N4", "space_group": "Cmcm", "property": "spin–orbit splittings at the band edges", "method": {"name": "r²SCAN with spin–orbit coupling", "program": "dft", "known_error": "In our tests on 11 semiconductors with no atom heavier than tellurium, r²SCAN's split-off energies were typically 5% under the measured ones (in Carrier and Wei, arXiv:cond-mat/0403409), while its gaps are usually too narrow, and its spin splittings have had only one test against measurement (Sakano et al., arXiv:1205.3005)."}, "notes": ["The bands, and so the gap, were made self-consistent with spin–orbit coupling, with no atom moved.", "The crystal has an inversion, which with time reversal keeps every level twofold, so no band's spins are split.", "Coordinates of k are in the reciprocal axes of the conventional cell."], "caution": "The crystal's structure or ground state is in some doubt; see the notes after the results.", "values": {"r²SCAN_gap_without_the_coupling_eV": 0.33, "r²SCAN_gap_with_the_coupling_eV": 0.33, "valence_top_at": "Γ", "conduction_bottom_at": "zone-boundary point k = (0, 1, 0.5)", "valence_spin_splitting_meV": 0, "valence_spin_splitting_coefficient_α_eV_Å": 0, "conduction_spin_splitting_meV": 0, "conduction_spin_splitting_coefficient_α_eV_Å": 0}, "structure": {"cell": {"a": 3.328, "b": 11.035, "c": 11.243}, "sites": [["La", "4c", 0, 0.1023, 0.25], ["Cu", "4c", 0, 0.838, 0.25], ["Zr", "8f", 0, 0.3655, 0.0555], ["N", "4a", 0, 0, 0], ["N", "4c", 0, 0.4424, 0.25], ["N", "8f", 0, 0.264, 0.6066]], "relaxed_in": "r²SCAN", "starting_structure": "a calculated one from the Alexandria database"}, "ground_state": {"method": "r²SCAN", "program": "dft", "energy_above_hull_meV_per_atom": 0, "magnetic_order": "none"}, "notes_on_the_results": {"notes": ["Without the coupling, neither edge is a threefold level that lies clear of the other bands, so no split-off energy is given.", "The remaining notes are on the crystal's structure and ground state.", "In r²SCAN, a gap as narrow as this crystal's is often half the real one, or less."]}, "run_times": {"this_property": ["r²SCAN+SOC single point with band energies (16 atoms, 80 k-points, with a search for the band edges over many further k-points): 23 s on 16 vCPUs (AMD EPYC)."]}}